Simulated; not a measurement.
{"formula": "ScRhF6", "space_group": "R-3", "property": "point defect", "of": {"defect": "Cl on F's site"}, "method": {"name": "r²SCAN supercell at one k-point, searched from several starting structures in PBEsol, corrected for its size, and set against HSE06's band edges", "program": "VASP 6.6.1, with our DFT code for the band edges and the permittivity, and pydefect 0.10.1 for the correction", "known_error": "This sort of defect wasn't checked systematically, but donors' levels deeper than 0.1 eV were 0.4 eV from measured ones on average, and anion vacancies' 0.6 eV; formation energies were 0.5 eV off for Schottky and Frenkel pairs, nearly all in halides, and a like calculation of neutral oxygen vacancies was 0.8 eV off."}, "notes": ["Charges from +2 to −2 were calculated, in a supercell of 64 atoms whose images lie 10.2 Å apart. There, at one k-point, VASP relaxed 13 defect structures with PBEsol, and then, with r²SCAN, the best at each charge that the defect held. A relaxation stops, often at its first step in the second functional, once it is predicted to gain under 4 meV more in the first or 8 meV in the second, and that gain is counted. One that runs out of steps may have up to 50 meV left. The size correction (after Kumagai and Oba) uses a static permittivity of 6.0 to 6.7 by axis.", "An electron that might trap itself beside it wasn't sought. Only the nearest neighbours are listed, so longer bonds may be left out.", "The remaining notes are on the crystal's structure and ground state.", "In our tests on compounds of Rh, Ir, Pd, Pt or Au with oxygen or a halogen, the gap in r²SCAN was typically 30 to 50% narrower than HSE06's, which may itself be too wide."], "caution": "Some of these results are doubtful; see the notes after them.", "structure": {"cell": {"a": 5.121, "c": 13.945}, "sites": [["Sc", "3a", 0, 0, 0], ["Rh", "3b", 0, 0, 0.5], ["F", "18f", 0.0053, 0.3712, 0.2494]], "relaxed_in": "r²SCAN", "starting_structure": "a calculated one, made by putting other elements into a structure from the Materials Project or the Crystallography Open Database and relaxing it with the learned potential PET-OMat"}, "values": {"stable_charges": null, "transition_levels": null, "formation_energy_with_fermi_level_at_valence_band_top_eV": null, "formation_energy_with_fermi_level_in_mid_gap_eV": null}, "ground_state": {"method": "r²SCAN", "program": "our DFT code", "energy_above_hull_meV_per_atom": 22, "magnetic_order": "none"}, "notes_on_the_results": {"notes": ["The band edges are HSE06's, by our DFT code, 4.3 eV apart. Aligned by the mean electrostatic potential, HSE06's valence-band top lies 1.22 eV below r²SCAN's, and its conduction-band bottom 0.75 eV above r²SCAN's, whose gap is 2.35 eV with the supercell's settings. Unless it is said below, a deep level stays put while those edges move, so its depth changes by that edge's shift.", "The defect's levels aren't settled, since at a charge of +2 and −2 a run didn't finish or didn't settle.", "The study goes on without counting those runs of the defect, so none of the numbers below is settled. That leaves no calculated state at a charge of −2, though one there may be stable. It may lie far lower, so any formation energy below may be far too high, and any charge beyond those that were calculated is a guess. As the Fermi level rises through the gap, the defect's charge goes from +1 to 0. (+1/0) lies 1.04 eV above the valence-band top and 3.28 eV below the conduction-band bottom: its hole traps itself on a single Rh (one with 1 Cl and 5 F neighbours). That comes from the closed shell's own orbital, counted from the band edge, which avoids the self-interaction that spreads such a carrier. This level moves with that edge, so HSE06's shift is no part of its depth. This study doesn't try the perfect crystal, which may trap a hole as deeply by itself.", "At a charge of 0, it has 1 Rh at 2.23 Å and 1 Sc at 2.47 Å, where F had 1 Rh at 1.97 Å and 1 Sc at 2.02 Å, and lies 0.5 Å off the site. At a charge of +1 the defect has the trapped hole. 78% of its orbital is on one Rh. The Rh's 5 bonds to F, of 1.99 to 2.02 Å, shorten by between 0.02 and 0.09 Å, and its bond to Cl, of 2.23 Å, shortens by 0.02 Å.", "Formation energy, not settled: 1.13 eV with the Fermi level in mid-gap (0.08 eV at the valence-band top and 1.13 eV at the conduction-band bottom), under the conditions of growth that favour the defect most, with chemical potentials, counted from the elements at 0 K, of −1.20 eV for Cl and −2.41 eV for F, in equilibrium with Cl₂ gas at 1000 K and 1 bar, elemental Rh and solid ScF₃ from the Materials Project. These energies put the crystal 22 meV per atom above its competing phases, which is within the functional's error, so the chemical potentials are those at which those phases coexist.", "At a charge of +1 the defect can capture an electron from the conduction-band bottom, which frees 3.28 eV. Its luminescence isn't settled, since its levels aren't, so these numbers are only for information. The atoms then move, by 1.5 amu^½ Å in mass-weighted distance, and give 1.02 eV to phonons, so the emission peaks at 2.26 eV. Of that relaxation, 0.38 eV is the correction for the cell's size, mostly for the ions' polarisation beyond it. The motion and its forces are only those within the cell. By the forces that set off that motion, the phonons' mean energy is 71 meV, and so the Huang–Rhys factor is 14. That makes the band 0.63 eV wide at half its height in the cold, and 0.67 eV at 300 K. The two states' parabolas cross 1.3 eV up, which is the classical barrier to capture without light. Any error in HSE06's gap passes into these energies.", "At a charge of +2 and −2 at least one starting structure didn't settle, or rearranged the whole cell, and is left out."]}, "run_times": {"this_property": ["Our DFT code, r²SCAN single point (8 atoms, 98 k-points): 6 s on 4 vCPUs (Intel Xeon).", "Our DFT code, HSE06 single point with band energies (8 atoms, 98 k-points, bands at 3 k-points): 28 s on 16 vCPUs (Intel Xeon).", "Our DFT code, r²SCAN single point with band energies (8 atoms, 6×6×6 k-mesh, bands at 4 k-points): 6 s on 4 vCPUs (Intel Xeon).", "Our DFT code, r²SCAN DFPT Γ-point phonons, permittivity and Born charges with their ground state (8 atoms, 162 k-points, 648-point k-mesh for the field's response in a reduced basis): 2.9 min on 16 vCPUs (Intel Xeon).", "pydefect, finite-size charge corrections, 17 runs: 2 to 3 s each on 4 vCPUs (AMD EPYC), summing to 40 s.", "Its runs, timed or not, include those on the perfect crystal, and any on an element, but not those behind its hull of competing phases."]}}